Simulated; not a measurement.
{"formula": "Ca4MnN4", "space_group": "Pnma", "property": "effective masses", "method": {"name": "r²SCAN without spin–orbit coupling or phonons, as the bare bands' conductivity masses, averaged over each edge's carriers at 300 K", "program": "The DFT code and BoltzTraP2 26.3.1"}, "notes": ["A carrier's mass is the harmonic mean over directions.", "The distance to the next band is the least at one k-point, among the states within 0.1 eV of the edge.", "The masses are averaged over magnetic domains.", "The moments are held in their order, which a real crystal may have lost at 300 K. Another order, even of nearly the same energy, can halve or double a heavy mass.", "Values are capped at 50 mₑ. A heavier mass is only rough, and the interpolation's noise can make it far too light.", "The remaining notes are on the crystal's structure and ground state.", "r²SCAN can choose the wrong magnetic order, or give one to a crystal that really has none."], "caution": "Some of these results are doubtful; see the notes after them.", "structure": {"cell": {"a": 11.037, "b": 4.892, "c": 10.844}, "sites": [["Ca", "4c", 0.0599, 0.25, 0.1122], ["Ca", "4c", 0.2309, 0.25, 0.4748], ["Ca", "4c", 0.3696, 0.25, 0.1573], ["Ca", "4c", 0.4029, 0.25, 0.8162], ["Mn", "4c", 0.1309, 0.25, 0.8504], ["N", "4c", 0.0751, 0.25, 0.3309], ["N", "4c", 0.1762, 0.25, 0.7029], ["N", "4c", 0.2369, 0.25, 0.9746], ["N", "4c", 0.4865, 0.25, 0.6053]], "relaxed_in": "r²SCAN", "starting_structure": "a calculated one from the Materials Project"}, "values": {"electron_mass_mₑ": 11, "electron_masses_by_direction_mₑ": {"along a": 6.9, "along b": 8.8, "along c": "over 50"}, "electron_density_of_states_mass_mₑ": 9.4, "effective_density_of_conduction_states_at_300_K_per_cm3": 7.3e+20, "distance_to_the_next_conduction_band_of_its_spin_eV": 0.0, "hole_mass_mₑ": 7.7, "hole_masses_by_direction_mₑ": {"along c": 3.8, "along a": 13, "along b": 22}, "hole_density_of_states_mass_mₑ": 5.8, "effective_density_of_valence_states_at_300_K_per_cm3": 3.5e+20, "distance_to_the_next_valence_band_of_its_spin_eV": 0.0}, "ground_state": {"method": "r²SCAN", "program": "dft", "energy_above_hull_meV_per_atom": 66, "magnetic_order": "antiferromagnetic"}, "notes_on_the_results": {"notes": ["Electrons: 6.93 mₑ along a, 8.81 along b and 90 along c, with a harmonic mean of 11.2. Their density-of-states mass, with all bands and valleys, is 9.43 mₑ. At the edge's own wavevector, the next band of its spin lies 0.02 eV higher. Among the states within 0.1 eV of the edge, that vertical distance falls to zero.", "The gap of these bands, 0.69 eV, is well under HSE06's, 2.01, but HSE06 can overstate the gaps of such compounds, so either may be the nearer.", "The magnetic cell is twice as large as the crystal's primitive cell. That folds the bands, so the next band can be the same one, brought from another wavevector.", "The remaining notes are on the crystal's structure and ground state.", "Without a U, the gap in r²SCAN of a compound with moments on an open d shell can be several times too narrow."], "on_the_method": {"known_error": "We have no test on magnets or on bands as narrow as its electrons' and holes', whose masses depend strongly on the functional, and whose real carriers often hop as small polarons."}}, "run_times": {"this_property": ["r²SCAN single point with band energies, 8 runs (72 atoms, 36 k-points, spin-polarised): from 54 s (bands at 1 k-point) to 8.6 min (bands at 160 k-points) on 16 vCPUs (AMD EPYC), summing to 42 min.", "BoltzTraP2, band interpolation and Boltzmann transport (72 atoms, 24 bands, 258 irreducible k-points): 4 s on 4 vCPUs (AMD EPYC).", "Together these used 11 vCPU-hours."]}}